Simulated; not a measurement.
{"material": "amorphous Si₅₇Ca₄₃ oxynitride with 31% N", "family": "silicate glasses and oxynitrides", "design": {"base": "Si", "second": "Ca", "second_percent": 43, "third": null, "third_percent": 0, "fourth": null, "fourth_percent": 0, "nitrogen": 31}, "nominal_atomic_percent": {"Ca": 18.23, "N": 17.86, "O": 39.75, "Si": 24.16}, "method": "One cell of this glass, which learned potentials quenched from the melt and DFT then relaxed. One cell's values scatter about the glass's. Springs kept the hot anions from pairing. So fast a quench leaves more disorder than a real glass has, and the composition may really crystallise or unmix. VASP then calculated the cells in r²SCAN+rVV10 at one k-point, without spin. A cell counts as relaxed if no force is over 0.15 eV/Å. A learned potential proposes how the ions follow a strain or a field, and directions in which it slides are pinned. That can leave one cell's modulus a fifth too high. The moduli are Voigt's averages, an upper bound. Neighbours are counted within 1.32 times the cation's usual distance to its three nearest anions, and their means are over the cations. The mean bond length averages each kind of bond's median. The formation energy is from the elements' crystals and molecules, whose runs had their own cutoff and k-meshes, with no correction. The electrons' responses are plain r²SCAN's. The spectrum is of independent electrons on a finer mesh, with the empty bands raised by HSE06's shift. Tauc's line is fitted where α is 30,000 to 200,000 per cm, and no gap is given where it ends well below the cells' lowest transitions. The index is at 633 nm, from ε∞ in a finite field, with that spectrum's dispersion.", "check_against_measurements": {"summary": "Against measurements on dense films and bulk glasses of oxides and oxynitrides, this method's mean error, and its root-mean-square error in a change, were: density 1% low and 5% (45 cases); Young's modulus 18% low and 21% (29 cases); index 1% high and 3% (34 cases); dielectric constant κ 3% low and 37% (76 cases); Tauc gap 13% low and 23% (31 cases, and 1 with no value). Over amorphous materials of all sorts, they were 1% high and 2% for 50 bond lengths, and 1% high and 13% for 53 coordination numbers. No formation energy or thermal conductivity was compared.", "properties": {"density": {"bar": "met", "least_change_taken_as_resolved": "12%"}, "Young's modulus": {"bar": "missed, with an error in a change of 21% (23% among films), against a bar of 11% and 64% for predicting no change", "least_change_taken_as_resolved": "26%"}, "refractive index": {"bar": "missed, with an error in a change of 4.1% among films, against a bar of 3.5% and 19% for predicting no change", "least_change_taken_as_resolved": "7%"}, "dielectric constant κ": {"bar": "missed, with an error in a change of 37% (45% among films), against a bar of 15% and 90% for predicting no change", "least_change_taken_as_resolved": "57%"}, "Tauc gap": {"bar": "missed, with an error in a change of 23%, against a bar of 9% and 39% for predicting no change", "least_change_taken_as_resolved": "26%"}, "mean bond length": {"bar": "missed, with an error in a change of 2.7% among films, against a bar of 2% and 22% for predicting no change", "least_change_taken_as_resolved": "4%"}, "mean coordination number": {"bar": "missed, with an error in a change of 13% (15% among films), against a bar of 10% and 69% for predicting no change", "least_change_taken_as_resolved": "17%"}}}, "atoms_in_the_cell": {"Ca": 18, "N": 18, "O": 39, "Si": 24}, "density_g_per_cm3": 2.858, "youngs_modulus_gpa": 89.446, "mean_coordination": 4.881, "mean_bond_length_angstrom": 2.064, "formation_energy_ev_per_atom": -2.524, "static_dielectric_constant": 10.331, "refractive_index": 1.773, "tauc_gap_ev": 4.808, "bulk_modulus_gpa": 76.417, "shear_modulus_gpa": 34.273, "electronic_dielectric_constant": 3.065, "hse06_gap_between_levels_at_gamma_ev": 3.838, "failures": [], "structure_from_the_learned_potential": {"cubic_cell_side_angstrom": 10.998, "positions_angstrom": {"Ca": [[9.692, 5.671, 6.281], [7.78, 2.129, 0.49], [9.333, 9.664, 2.778], [2.146, 6.884, 4.67], [7.07, 0.962, 4.615], [10.488, 3.135, 8.901], [4.852, 4.383, 4.598], [0.309, 0.752, 0.643], [3.593, 8.394, 8.483], [6.253, 10.781, 8.438], [6.451, 8.225, 10.903], [1.57, 3.251, 5.141], [6.004, 8.635, 5.847], [8.577, 8.339, 8.162], [6.419, 3.082, 7.696], [9.914, 6.78, 0.52], [1.66, 10.471, 3.375], [5.732, 4.714, 1.098]], "N": [[3.558, 2.691, 3.515], [5.82, 7.902, 8.41], [1.266, 4.604, 10.357], [0.854, 1.112, 9.257], [10.401, 10.265, 7.33], [9.516, 1.225, 5.288], [2.347, 9.179, 0.316], [3.327, 2.754, 9.257], [7.644, 10.268, 6.359], [6.158, 1.816, 9.507], [2.596, 0.693, 1.602], [5.022, 10.027, 1.112], [1.979, 3.537, 1.527], [8.4, 2.369, 3.023], [3.7, 0.345, 9.984], [10.694, 4.977, 1.673], [4.662, 2.519, 0.871], [10.568, 9.81, 10.148]], "O": [[3.086, 5.422, 8.45], [8.185, 6.871, 10.006], [7.765, 4.421, 10.965], [1.693, 9.62, 5.848], [6.609, 4.404, 3.265], [3.19, 7.247, 6.634], [1.506, 9.456, 8.729], [8.603, 2.173, 7.719], [0.627, 5.336, 4.371], [10.677, 0.528, 2.921], [8.73, 8.678, 0.895], [5.064, 0.287, 3.661], [3.12, 8.41, 2.81], [3.694, 5.032, 10.874], [10.549, 3.485, 6.485], [7.587, 6.768, 6.728], [4.281, 6.422, 3.923], [6.648, 5.17, 8.739], [9.137, 4.991, 3.903], [5.549, 8.721, 3.515], [5.227, 2.07, 5.564], [10.952, 7.583, 6.525], [2.953, 4.728, 5.88], [0.708, 7.33, 10.401], [0.599, 8.531, 2.356], [5.261, 6.981, 1.477], [9.028, 0.279, 0.688], [2.233, 6.471, 1.559], [10.12, 9.613, 5.022], [9.267, 4.96, 8.639], [5.218, 5.544, 6.788], [2.935, 0.586, 4.982], [10.378, 2.698, 0.18], [4.269, 9.911, 6.75], [7.836, 9.819, 9.715], [2.603, 0.809, 7.418], [7.952, 3.44, 5.51], [7.287, 10.465, 2.881], [10.904, 3.012, 3.643]], "Si": [[0.243, 10.633, 8.763], [2.317, 5.069, 0.781], [4.234, 1.484, 4.409], [8.051, 5.296, 9.639], [4.613, 7.538, 2.831], [10.65, 4.66, 3.29], [7.978, 3.811, 3.8], [9.207, 2.595, 6.307], [1.98, 8.091, 1.635], [3.498, 10.607, 0.578], [3.246, 2.317, 1.848], [5.732, 10.168, 2.612], [0.153, 9.123, 6.246], [2.935, 10.668, 6.343], [9.856, 1.735, 3.608], [4.689, 1.916, 10.275], [2.812, 4.318, 9.606], [0.406, 3.799, 0.705], [1.03, 8.844, 10.224], [9.224, 10.682, 6.075], [3.571, 5.733, 6.942], [6.316, 6.457, 7.736], [8.969, 9.92, 10.861], [2.537, 1.236, 9.019]]}}, "structure_relaxed_by_dft": {"cubic_cell_side_angstrom": 10.969, "positions_angstrom": {"Ca": [[9.711, 5.622, 6.28], [7.77, 2.157, 0.518], [9.344, 9.574, 2.804], [2.129, 6.855, 4.568], [7.061, 0.94, 4.613], [10.441, 3.034, 8.85], [4.86, 4.412, 4.592], [0.32, 0.792, 0.664], [3.614, 8.442, 8.415], [6.254, 10.847, 8.373], [6.404, 8.222, 10.843], [1.587, 3.212, 5.159], [5.889, 8.576, 5.784], [8.431, 8.386, 8.071], [6.407, 3.141, 7.615], [9.698, 6.707, 0.652], [1.724, 10.358, 3.323], [5.717, 4.725, 1.1]], "N": [[3.556, 2.753, 3.481], [5.826, 7.902, 8.347], [1.235, 4.691, 10.345], [0.837, 1.015, 9.245], [10.362, 10.148, 7.313], [9.502, 1.158, 5.259], [2.375, 9.215, 0.358], [3.238, 2.791, 9.209], [7.607, 10.182, 6.329], [6.133, 1.913, 9.451], [2.622, 0.698, 1.605], [5.07, 10.049, 1.057], [1.942, 3.472, 1.461], [8.408, 2.34, 3.007], [3.697, 0.385, 9.933], [10.637, 4.949, 1.699], [4.642, 2.545, 0.848], [10.503, 9.696, 10.137]], "O": [[3.022, 5.501, 8.413], [8.251, 6.892, 9.886], [7.805, 4.523, 0.033], [1.697, 9.633, 5.825], [6.595, 4.362, 3.24], [3.262, 7.295, 6.55], [1.457, 9.274, 8.753], [8.571, 2.07, 7.687], [0.628, 5.273, 4.392], [10.672, 0.471, 2.903], [8.62, 8.666, 0.912], [5.081, 0.36, 3.589], [3.081, 8.363, 2.733], [3.683, 5.032, 10.825], [10.531, 3.407, 6.477], [7.582, 6.683, 6.702], [4.344, 6.463, 3.941], [6.615, 5.176, 8.767], [9.111, 4.953, 3.923], [5.501, 8.76, 3.471], [5.218, 2.087, 5.545], [0.092, 7.487, 6.436], [2.93, 4.753, 5.851], [0.781, 7.436, 0.063], [0.587, 8.457, 2.488], [5.266, 6.983, 1.453], [9.019, 0.31, 0.651], [2.306, 6.345, 1.719], [10.079, 9.515, 5.013], [9.22, 4.848, 8.587], [5.198, 5.495, 6.803], [2.947, 0.612, 4.921], [10.33, 2.711, 0.139], [4.269, 9.954, 6.728], [7.788, 9.831, 9.679], [2.549, 0.848, 7.367], [7.93, 3.371, 5.494], [7.312, 10.451, 2.883], [10.902, 2.959, 3.64]], "Si": [[0.218, 10.509, 8.748], [2.328, 5.025, 0.806], [4.239, 1.531, 4.357], [8.053, 5.299, 9.601], [4.576, 7.558, 2.79], [10.624, 4.606, 3.307], [7.96, 3.764, 3.79], [9.186, 2.517, 6.283], [1.848, 7.959, 1.547], [3.522, 10.603, 0.572], [3.236, 2.316, 1.83], [5.755, 10.182, 2.572], [0.183, 9.046, 6.21], [2.928, 10.69, 6.293], [9.854, 1.68, 3.589], [4.661, 1.967, 10.219], [2.759, 4.372, 9.553], [0.371, 3.826, 0.683], [1.035, 8.855, 10.326], [9.19, 10.594, 6.051], [3.554, 5.767, 6.903], [6.304, 6.432, 7.714], [8.909, 9.896, 10.842], [2.505, 1.244, 8.982]]}}, "run_times": ["melt and quench on the learned potential PET-MAD-S 1.6 (with VASP's single points, to correct its pressure), 4 runs (99 to 102 atoms): 4,793 to 5,213 s each on 4 vCPUs (AMD EPYC).", "r²SCAN+rVV10 relaxation in VASP, 6 runs (99 to 102 atoms): 260 to 589 s each on 16 vCPUs (AMD EPYC, Intel Xeon).", "r²SCAN response to a field in VASP, 4 runs (99 to 102 atoms): 984 to 2,523 s each on 16 vCPUs (AMD EPYC).", "r²SCAN+rVV10 force constants in VASP, 4 runs (99 to 102 atoms): 506 to 829 s each on 16 vCPUs (AMD EPYC, Intel Xeon).", "r²SCAN+rVV10 elastic constants in VASP, 6 runs (99 to 102 atoms): 674 to 852 s each on 16 vCPUs (AMD EPYC, Intel Xeon).", "HSE06 levels in VASP, 4 runs (99 to 102 atoms): 116 to 214 s each on 16 vCPUs (AMD EPYC, Intel Xeon).", "r²SCAN optical spectrum in VASP, 4 runs (99 to 102 atoms): 416 to 697 s each on 16 vCPUs (AMD EPYC, Intel Xeon).", "melt and quench on the learned potential PET-MAD-S 1.6, 2 runs (101 atoms): 4,122 to 4,444 s each on 4 vCPUs (AMD EPYC, Intel Xeon)."]}